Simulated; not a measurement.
{"formula": "Zr2Ni2Pd", "space_group": "P4/mbm", "property": "electric field gradients and quadrupole couplings", "method": {"name": "r²SCAN", "program": "our DFT code", "known_error": "In our tests on 74 crystals, 83 quadrupole couplings of various elements lay typically 10% from the measured ones, and within 25% four times in five, though small ones can be far off."}, "notes": ["The gradients are for atoms at rest. Vzz is the tensor's principal value of largest size. A coupling is the size of eQVzz/h, for the isotope's tabulated quadrupole moment Q (Stone, IAEA, INDC(NDS)-0833, 2021).", "The gradient at Pd is what is left of large parts that cancel. In our repeats of gradients over 0.3 × 10²¹ V/m² that passed our other checks, our DFT code's and VASP's sizes differed by over a quarter at 3 of 36 sites of Pd and 12 of 55 of Pt.", "The gradient at Ni is less sure than the known error says. In our repeats of gradients over 0.3 × 10²¹ V/m² that passed our other checks, our DFT code's and VASP's sizes differed by over a quarter at 17 of 48 sites of Ni and 12 of 44 of Ir, against 4% of all others."], "caution": "Some of these results are doubtful; see the notes after them.", "structure": {"cell": {"a": 6.968, "c": 3.273}, "sites": [["Zr", "4g", 0.1743, 0.6743, 0], ["Ni", "4h", 0.3748, 0.8748, 0.5], ["Pd", "2b", 0, 0, 0.5]], "relaxed_in": "r²SCAN", "starting_structure": "a calculated one from the Open Quantum Materials Database"}, "values": {"sites": {"Zr": {"Vzz_1e21_V_per_m2": -2.31, "asymmetry": 0.71, "isotope": "91Zr", "quadrupole_coupling_size_MHz": 9.83, "highest_NQR_line_MHz": 2.73}, "Ni": {"Vzz_1e21_V_per_m2": 7.83, "asymmetry": 0.16, "Vzz_axis": "along c", "isotope": "61Ni", "quadrupole_coupling_size_MHz": 30.7, "highest_NQR_line_MHz": 15.4}, "Pd": {"Vzz_1e21_V_per_m2": 9.89, "asymmetry": 0.0, "isotope": "105Pd", "quadrupole_coupling_size_MHz": 158, "highest_NQR_line_MHz": 47.3}}}, "ground_state": {"method": "r²SCAN", "program": "our DFT code", "energy_above_hull_meV_per_atom": 0, "magnetic_order": "none"}, "notes_on_the_results": {"notes": ["By Löwdin's projections, Ni's d orbitals hold 8.82 electrons, and dxy + dx²−y² − (dxz + dyz)/2 − dz² is +0.05, with z along the axis of Vzz. These counts move charge from anions to cations, so they compare only between sites with like neighbours, and to about 0.03 electron. A positive imbalance makes Vzz more positive, but uneven p orbitals, which aren't counted, often outweigh it.", "At Zr and Pd, a coarser mesh of k-points may change the gradient by up to a quarter, or by 0.04 × 10²¹ V/m² where it is small."]}, "run_times": {"this_property": ["Our DFT code, r²SCAN single point with electric field gradients (10 atoms, 2,448 k-points): 21 s on 16 vCPUs (AMD EPYC).", "Our DFT code, r²SCAN single point with electric field gradients (10 atoms, 1,176 k-points): 44 s on 4 vCPUs (AMD EPYC).", "Our DFT code, r²SCAN single point (10 atoms, 550 k-points): 36 s on 4 vCPUs (AMD EPYC).", "Together these used 11 vCPU-minutes."]}}